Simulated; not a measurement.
{"property": "binding energies and charge levels of a defect pair", "host": "4H-SiC", "formula": "SiC", "space_group": "P6_3mc", "defect": "a vacancy of Si next to an interstitial H", "symbol": "v_Si–H_i", "method": "The defects' values and the gaps are calculated by DFT, and not measured. The main ones are the hybrid HSE06's, with r²SCAN's beside them where those were obtained. The program is the DFT code (and for some runs version 0.2.0), a plane-wave PAW code, at 420 eV, with one mean-value k-point in each supercell. In every functional the cell is held at r²SCAN's lattice, and the host's sites and the distances between them are r²SCAN's. At each charge r²SCAN relaxed many starts in the small cell (sites, bonds made or broken, spins and random moves), and the best of those in the main cell. HSE06 then relaxed the best few at the charges that might be stable, with further starts where a carrier might settle on one atom. In the main cell the lowest states' energies add r²SCAN's change from that k-point to a 2×2×2 mesh. Charged cells have Kumagai and Oba's correction (Phys. Rev. B 89, 195205), by our own code, with the static permittivity. Band edges are the perfect crystal's in the same functional, a hybrid's from a coarse mesh plus r²SCAN's change to a fine one, and they aren't shifted to the measured gap. As a check of the size, r²SCAN's lowest structures were relaxed again in the large cell. There is no spin–orbit coupling, dispersion term or vibrational energy. Each run's spin is collinear and fixed. Open shells with no net spin were tried only on dangling bonds in a covalent crystal, or where some moments had turned over by themselves. Holes on separate anions were mostly tried only with parallel spins, so their net spin is undecided.", "known_error": "Against 60 measured levels of pairs, most of them in Si and none a deep one in an oxide, this method's HSE06 missed by 0.09 eV on average and by at most 0.42, so close levels or spins may be in the wrong order, and 14 of the 60 came out metastable or at or beyond a band's edge. Against 18 measured binding energies HSE06 missed by 0.21 eV on average and by at most 0.74, nearly always binding too strongly. Other functionals' values weren't checked against measurements. Levels in wide-gap oxides and nitrides are probably less sure, since they move with the share of exact exchange. The large cell moved about 95% of r²SCAN's levels and bindings by 0.09 eV or less, though it tends to move a layered host's further. Searching 61 defects again, with three times the random moves, found a lower state in HSE06 for 5 of them, by 0.2 to 0.5 eV, and at 7 of 183 stable charges.", "definitions": "The two parts are nearest neighbours of their kinds of site, and an interstitial lies beside its partner or on an atom beside it. A binding energy is the separate parts' energy less the pair's, so it's positive where they attract. At a fixed charge the parts share it in the cheapest way that their counted states allow, which may leave a hole (h⁺) or an electron (e⁻) to the crystal. At a given Fermi level each has its own stable charge, and electrons come and go at that level. A neutral defect is the lowest of its neutral state and its charged ones with their carriers given to the crystal, at the band's edge or self-trapped. Each charge has the lowest sites, shape and spin that were found for it, so a level may join states on unlike sites. Levels are thermodynamic. Stable charges, structures and unlabelled values are HSE06's. A level at or just beyond an edge is of a localised state, and may lie inside the real gap, above all where HSE06's is too narrow. Another functional's values are for the same charges, from its own valence band, and may lie outside its own gap. They're left out where no such state was obtained in it, or its lowest isn't counted. A state isn't counted if a carrier has over 30% of its weight spread on the far half of the atoms, so shallow, hydrogen-like levels are missing, and such a donor or acceptor shows as charged across the gap. Nor is one in which the host breaks down at an extreme charge, by joining its anions with more holes than the parts bring or by further atoms leaving their sites, though most that have a milder charge's shape do count, as do most pairs with v_O at +2. Such states weren't searched in full. A state's energy is its cell's less the perfect cell's, with its electrons exchanged at the valence band's top and no reservoir for its atoms. Its nearest atoms are in Å from its middle. An atom's moment is the spin in its share of the cell, which can be a neighbour's dangling bond's. A small v is a vacancy.", "notes_with_values_in_HSE06_unless_they_name_another_method": ["Some of these results are doubtful; see the notes after them."], "band_gap_eV": {"HSE06": 3.14, "r2SCAN": 2.6}, "binding_energies": {"at_fixed_charge": [{"reaction": "v_Si(-1) + H_i(+1) → v_Si–H_i(0)", "binding_eV": {"HSE06": 3.96, "r2SCAN": 3.88, "r2SCAN_in_the_large_cell": 3.87}}, {"reaction": "v_Si(0) + H_i(-1) → v_Si–H_i(-1)", "binding_eV": {"HSE06": 4.76, "r2SCAN": 4.62, "r2SCAN_in_the_large_cell": 4.6}}, {"reaction": "v_Si(-1) + H_i(-1) → v_Si–H_i(-2)", "binding_eV": {"HSE06": 3.81, "r2SCAN": 3.63, "r2SCAN_in_the_large_cell": 3.6}}, {"reaction": "v_Si(-2) + H_i(-1) → v_Si–H_i(-3)", "binding_eV": {"HSE06": 3.63, "r2SCAN": 3.39, "r2SCAN_in_the_large_cell": 3.38}}], "by_fermi_level_in_HSE06": [{"fermi_level": "the valence band's top", "reaction": "v_Si(0) + H_i(+1) + e⁻ → v_Si–H_i(0)", "doubt": "Undecided, since in HSE06 it would move by -0.7 eV with the rearranged states that aren't counted.", "binding_eV": {"HSE06": 2.66}}, {"fermi_level": "mid-gap", "reaction": "v_Si(-1) + H_i(+1) + e⁻ → v_Si–H_i(-1)", "binding_eV": {"HSE06": 4.08}}, {"fermi_level": "the conduction band's bottom", "reaction": "v_Si(-4) + H_i(-1) → v_Si–H_i(-3) + 2 e⁻", "binding_eV": {"HSE06": 3.15}}], "between_neutral_defects_in_HSE06": {"binding_eV": {"HSE06": 5.0}, "with_their_carriers_in_the_crystal": []}}, "stable_charges_in_HSE06": [0, -1, -2, -3], "charge_transition_levels": [{"transition": "(0/-1)", "above_valence_band_eV": {"HSE06": 1.44, "r2SCAN": 1.04, "r2SCAN_in_the_large_cell": 1.04}, "below_conduction_band_in_HSE06_eV": 1.7}, {"transition": "(-1/-2)", "above_valence_band_eV": {"HSE06": 2.24, "r2SCAN": 1.9, "r2SCAN_in_the_large_cell": 1.9}, "below_conduction_band_in_HSE06_eV": 0.9}, {"transition": "(-2/-3)", "above_valence_band_eV": {"HSE06": 2.61, "r2SCAN": 2.26, "r2SCAN_in_the_large_cell": 2.26}, "below_conduction_band_in_HSE06_eV": 0.53}], "levels_at_or_just_beyond_an_edge_in_HSE06": [{"transition": "(+1/0)", "above_valence_band_eV": {"HSE06": -0.03, "r2SCAN": -0.19}, "below_conduction_band_in_HSE06_eV": 3.17}], "parts_alone": {"v_Si": {"stable_charges_in_HSE06": [0, -1, -2, -3, -4], "charge_transition_levels": [{"transition": "(0/-1)", "above_valence_band_eV": {"HSE06": 1.3, "r2SCAN": 0.9, "r2SCAN_in_the_large_cell": 0.9}, "below_conduction_band_in_HSE06_eV": 1.84}, {"transition": "(-1/-2)", "above_valence_band_eV": {"HSE06": 2.42, "r2SCAN": 2.03, "r2SCAN_in_the_large_cell": 2.03}, "below_conduction_band_in_HSE06_eV": 0.72}, {"transition": "(-2/-3)", "above_valence_band_eV": {"HSE06": 2.69, "r2SCAN": 2.34, "r2SCAN_in_the_large_cell": 2.35}, "below_conduction_band_in_HSE06_eV": 0.45}, {"transition": "(-3/-4)", "above_valence_band_eV": {"HSE06": 3.11, "r2SCAN": 2.77, "r2SCAN_in_the_large_cell": 2.73}, "below_conduction_band_in_HSE06_eV": 0.03}], "levels_at_or_just_beyond_an_edge_in_HSE06": [{"transition": "(+1/0)", "above_valence_band_eV": {"HSE06": 0.0, "r2SCAN": -0.17}, "below_conduction_band_in_HSE06_eV": 3.14}]}, "H_i": {"stable_charges_in_HSE06": [1, -1], "charge_transition_levels": [{"transition": "(+1/-1)", "above_valence_band_eV": {"HSE06": 1.77, "r2SCAN": 1.34, "r2SCAN_in_the_large_cell": 1.34}, "below_conduction_band_in_HSE06_eV": 1.37}], "levels_of_metastable_charges_between": [{"transition": "(+1/0)", "above_valence_band_eV": {"HSE06": 2.34, "r2SCAN": 1.88, "r2SCAN_in_the_large_cell": 1.88}, "below_conduction_band_in_HSE06_eV": 0.8}, {"transition": "(0/-1)", "above_valence_band_eV": {"HSE06": 1.2, "r2SCAN": 0.81, "r2SCAN_in_the_large_cell": 0.8}, "below_conduction_band_in_HSE06_eV": 1.94}]}}, "states": [{"method": "HSE06, with r²SCAN's change to the finer mesh in its energy", "charge": 2, "stable_for_fermi_levels_eV": null, "net_spin_μB": 1, "structure": "One H lies between the sites, with 1 C at 1.10 Å. A 4-fold site of Si is empty, 0.85 Å from the H. Its largest moments, in μB, are 0.50 on C, 0.27 on C and 0.17 on C.", "energy_eV": {"HSE06": 627.013}, "of_which_Kumagai_Oba_correction_eV": 0.351}, {"method": "HSE06, with r²SCAN's change to the finer mesh in its energy", "charge": 1, "stable_for_fermi_levels_eV": null, "net_spin_μB": 0, "structure": "One H lies between the sites, with 1 C at 1.10 Å. A 4-fold site of Si is empty, 0.88 Å from the H. Its largest moments, in μB, are 0.63 on C, -0.56 on C and -0.17 on C. With opposed moments it may be a broken-symmetry stand-in, in which case the true spin state and the gaps to other spins may differ.", "energy_eV": {"HSE06": 626.566}, "of_which_Kumagai_Oba_correction_eV": 0.029}, {"method": "HSE06, with r²SCAN's change to the finer mesh in its energy", "charge": 0, "stable_for_fermi_levels_eV": [0.0, 1.44], "net_spin_μB": 1, "structure": "One H lies between the sites, with 1 C at 1.10 Å. A 4-fold site of Si is empty, 0.88 Å from the H. Its largest moments, in μB, are 0.70 on C, 0.69 on C and -0.66 on C. With opposed moments it may be a broken-symmetry stand-in, in which case the true spin state and the gaps to other spins may differ.", "energy_eV": {"HSE06": 626.54}, "of_which_Kumagai_Oba_correction_eV": 0, "nearest_atoms": ["H 0.00 0.00 0.44", "C 0.00 0.00 1.54", "C 0.00 -1.97 -1.15", "C -1.72 0.98 -1.15", "C 1.72 0.98 -1.15", "Si -1.55 0.89 2.09", "Si 1.55 0.89 2.09", "Si 0.00 -1.79 2.09"], "next_state_found": {"method": "HSE06, with r²SCAN's change to the finer mesh in its energy", "higher_by_eV": {"HSE06": 0.06}, "net_spin_μB": 1, "structure": "One H lies between the sites, with 1 C at 1.10 Å. A 4-fold site of Si is empty, 0.88 Å from the H. Its largest moments, in μB, are 0.70 on C, 0.69 on C and -0.66 on C. With opposed moments it may be a broken-symmetry stand-in, in which case the true spin state and the gaps to other spins may differ."}}, {"method": "HSE06, with r²SCAN's change to the finer mesh in its energy", "charge": -1, "stable_for_fermi_levels_eV": [1.44, 2.24], "net_spin_μB": 2, "structure": "One H lies between the sites, with 1 C at 1.09 Å. A 4-fold site of Si is empty, 0.91 Å from the H. Its largest moments, in μB, are 0.54 on C, 0.51 on C and 0.49 on C.", "energy_eV": {"HSE06": 627.984}, "of_which_Kumagai_Oba_correction_eV": 0.285, "nearest_atoms": ["H 0.00 0.00 0.46", "C 0.00 0.00 1.55", "C 0.00 -1.91 -1.15", "C -1.66 0.96 -1.15", "C 1.67 0.96 -1.15", "Si 0.00 -1.78 2.08", "Si -1.54 0.89 2.08", "Si 1.54 0.89 2.08"], "next_state_found": {"method": "HSE06, with r²SCAN's change to the finer mesh in its energy", "higher_by_eV": {"HSE06": 0.03}, "net_spin_μB": 2, "structure": "One H lies between the sites, with 1 C at 1.09 Å. A 4-fold site of Si is empty, 0.90 Å from the H. Its largest moments, in μB, are 0.57 on C, 0.54 on C and 0.42 on C."}}, {"method": "HSE06, with r²SCAN's change to the finer mesh in its energy", "charge": -2, "stable_for_fermi_levels_eV": [2.24, 2.61], "net_spin_μB": 1, "structure": "One H lies between the sites, with 1 C at 1.10 Å. A 4-fold site of Si is empty, 0.88 Å from the H. Its largest moments, in μB, are 0.67 on C.", "energy_eV": {"HSE06": 630.227}, "of_which_Kumagai_Oba_correction_eV": 0.891, "nearest_atoms": ["H -0.36 0.22 -0.13", "C -1.26 0.71 -0.53", "C 0.35 -0.23 2.17", "C 2.03 0.74 -0.56", "C 0.36 -2.20 -0.57", "Si -1.18 2.44 0.13", "Si -2.73 -0.22 0.14", "Si -1.18 0.67 -2.39"], "next_state_found": {"method": "HSE06, with r²SCAN's change to the finer mesh in its energy", "higher_by_eV": {"HSE06": 0.04}, "net_spin_μB": 1, "structure": "One H lies between the sites, with 1 C at 1.10 Å. A 4-fold site of Si is empty, 0.89 Å from the H. Its largest moments, in μB, are 0.64 on C."}}, {"method": "HSE06, with r²SCAN's change to the finer mesh in its energy", "charge": -3, "stable_for_fermi_levels_eV": [2.61, 3.14], "net_spin_μB": 0, "structure": "One H lies between the sites, with 1 C at 1.10 Å. A 4-fold site of Si is empty, 0.87 Å from the H.", "energy_eV": {"HSE06": 632.832}, "of_which_Kumagai_Oba_correction_eV": 1.831, "nearest_atoms": ["H 0.00 -0.41 -0.14", "C 0.00 -1.45 -0.51", "C 0.01 0.40 2.20", "C -1.70 1.38 -0.56", "C 1.71 1.38 -0.56", "Si -1.53 -2.25 0.14", "Si 1.54 -2.24 0.14", "Si 0.00 -1.36 -2.38"], "next_state_found": {"method": "HSE06, with r²SCAN's change to the finer mesh in its energy", "higher_by_eV": {"HSE06": 0.08}, "net_spin_μB": 0, "structure": "One H lies between the sites, with 1 C at 1.11 Å. A 4-fold site of Si is empty, 0.88 Å from the H."}}], "search": {"charges_tried": [-5, -4, -3, -2, -1, 0, 1, 2, 3], "r2SCAN_relaxations_in_the_small_cell": 528, "r2SCAN_relaxations_in_the_main_cell": 66, "HSE06_relaxations": 20}, "host_crystal": {"lattice": "relaxed in r²SCAN", "primitive_cell_Å": ["3.0775 0.0000 0.0000", "-1.5388 2.6652 0.0000", "0.0000 0.0000 10.0765"], "atoms_Å": ["Si 0.0000 0.0000 10.0762", "Si 0.0000 0.0000 5.0380", "Si 0.0000 1.7768 2.5194", "Si 1.5388 0.8884 7.5577", "C 0.0000 0.0000 1.8885", "C 0.0000 0.0000 6.9268", "C 0.0000 1.7768 4.4143", "C 1.5388 0.8884 9.4526"], "static_permittivity_in_r2SCAN_xx_yy_zz": [9.7, 9.7, 10.4], "supercells": {"small": {"atoms": 96, "nearest_image_Å": 10.7}, "main": {"atoms": 160, "nearest_image_Å": 12.3, "matrix": [[0, 4, 0], [2, -1, -1], [-5, -2, 0]], "k_point": [0.188, 0.145, 0.25]}, "large": {"atoms": 320, "nearest_image_Å": 15.9}}}, "notes_on_the_results": {"notes_with_values_in_HSE06_unless_they_name_another_method": ["v_Si–H_i(+1) is metastable: in r²SCAN the same atoms are 1.27 eV lower as another defect, which isn't counted and wasn't itself searched. There: One C lies on a 4-fold site of Si, with 1 H at 1.08 Å and 3 C at 1.64 to 1.65 Å. One H lies between the sites, with 1 C at 1.08 Å. A 4-fold site of C is empty, 2.18 Å from the C and 1.10 Å from the H. Those two atoms are 1.08 Å apart.", "v_Si–H_i(-1) has another spin within 0.1 eV, so its spin is undecided.", "In r²SCAN, at some Fermi levels, the atoms of v_Si–H_i are lower as another defect of charge +1, which isn't counted. There: One C lies on a 4-fold site of Si, with 1 H at 1.08 Å and 3 C at 1.64 to 1.65 Å. One H lies between the sites, with 1 C at 1.08 Å. A 4-fold site of C is empty, 2.18 Å from the C and 1.10 Å from the H. Those two atoms are 1.08 Å apart.", "v_Si(+1) is metastable: in r²SCAN the same atoms are 1.97 eV lower as another defect, which isn't counted and wasn't itself searched. There: One C lies 0.46 Å from a 4-fold site of Si, with 3 C at 1.57 to 1.58 Å. A 4-fold site of C is empty, 2.35 Å from the C. Its largest moments, in μB, are 0.59 on C.", "v_Si(0) has another spin within 0.1 eV, so its spin is undecided.", "v_Si(-4) has a charge correction of 3.2 eV, so its energy is less sure.", "In r²SCAN, at some Fermi levels, the atoms of v_Si are lower as another defect of charge +2, which isn't counted. There: One C lies 0.48 Å from a 4-fold site of Si, with 3 C at 1.53 to 1.54 Å. A 4-fold site of C is empty, 2.36 Å from the C.", "v_Si(+3) has a state in which atoms of the host have joined or left their sites to take the further holes, which isn't counted. It would lie under the less positive charges for a Fermi level below 0.23 eV."]}, "run_times": ["search of many r²SCAN relaxations, four at a time, in the small cell, 14 runs (95 to 97 atoms): 446 to 1,639 s each on 16 vCPUs (AMD EPYC).", "r²SCAN relaxation, in the main cell, 67 runs: 28 to 168 s each on 8 vCPUs (AMD EPYC).", "HSE06 band edges, in the primitive cell (8 atoms): 8 s on 32 vCPUs (AMD EPYC).", "r²SCAN band edges, in the primitive cell, 2 runs (8 atoms): 6 to 10 s each on 32 vCPUs (AMD EPYC).", "HSE06 relaxation, in the main cell, 21 runs: 5 to 18 s each on one H100.", "r²SCAN single point, in the main cell on 2×2×2 k-points, 38 runs: 32 to 109 s each on 16 vCPUs (AMD EPYC).", "r²SCAN single point, in the main cell, 16 runs: 21 to 64 s each on 8 vCPUs (AMD EPYC).", "r²SCAN relaxation, in the large cell: 31 s on 32 vCPUs (AMD EPYC).", "r²SCAN relaxation, in the large cell, 5 runs: 4 to 7 s each on one H100."]}